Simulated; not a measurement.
{"formula": "CuIn3P2Te2", "space_group": "P-4m2", "property": "dielectric response", "method": {"name": "r²SCAN perturbation theory for the field, and r²SCAN+rVV10 finite displacements for the vibrations, at 0 K", "program": "dft"}, "notes": ["In our tests on crystals that have gaps under 1.5 eV and no Pb or Bi, the electronic permittivity was up to 40% off.", "Our six compounds of Cu had electronic permittivities 15 to 38% too high.", "The indices and the reflectance, at normal incidence, hold well below the gap and above the vibrations, and the polarisability is by Clausius and Mossotti's relation. A single permittivity is a mean over directions, and the single index and the reflectance follow from the mean electronic permittivity. The principal indices are listed lowest first, and the birefringence is their spread.", "Tensors have x along a and y in the plane of a and b, and a Born tensor is that of the atom at its site's listed position, with a row for each direction of the field. An element's sites are numbered in the structure's order.", "The listed frequencies are harmonic, at Γ and transverse, with each degenerate set given once. Stability away from Γ wasn't calculated.", "The static permittivity is for a cell that keeps its shape, so it leaves out any part from a piezoelectric strain.", "The remaining notes are on the crystal's structure and ground state.", "The ground state's two gaps alone don't show whether spin–orbit coupling has inverted the bands.", "r²SCAN+rVV10 puts Cu's and Ag's filled d levels too high, so such a compound's gap is typically 0.6 to 1.1 eV too narrow, and can close.", "With spin–orbit coupling a gap in r²SCAN+rVV10 is usually too narrow, unless the bands are inverted, so it needn't be nearer the real one than the gap without."], "caution": "Some of these results are doubtful; see the notes after them.", "values": {"static_permittivity": 13.9, "electronic_permittivity": 11.3, "ionic_permittivity": 2.54, "refractive_index": 3.37, "principal_refractive_indices": [3.345, 3.345, 3.411], "birefringence": 0.066, "reflectance_below_the_gap": 0.294, "electronic_polarisability_Å3_per_formula_unit": 40.8, "static_permittivity_tensor": [[13.9, 0, 0], [0, 13.9, 0], [0, 0, 13.8]], "electronic_permittivity_tensor": [[11.2, 0, 0], [0, 11.2, 0], [0, 0, 11.6]], "born_charges_e": [{"site": "Cu", "mean": 0.81, "tensor": [[0.88, 0, 0], [0, 0.88, 0], [0, 0, 0.67]]}, {"site": "In1", "mean": 2.64, "tensor": [[2.66, 0, 0], [0, 2.66, 0], [0, 0, 2.61]]}, {"site": "In2", "mean": 2.67, "tensor": [[2.73, 0, 0], [0, 2.67, 0], [0, 0, 2.6]]}, {"site": "P", "mean": -2.77, "tensor": [[-2.88, 0, 0], [0, -2.79, 0], [0, 0, -2.65]]}, {"site": "Te", "mean": -1.62, "tensor": [[-2.2, 0, 0], [0, -1.07, 0], [0, 0, -1.6]]}], "infrared_active_frequencies_cm-1": [43, 50, 63, 107, 152, 166, 178, 185, 296, 302, 307], "permittivity_that_each_adds": [0.09, 0.01, 0.01, 0.02, 0.04, 0.53, 0.1, 0.18, 1.08, 0.47, 0.02], "other_optical_frequencies_cm-1": [95, 181, 314], "highest_polar_longitudinal_frequency_cm-1": 320}, "structure": {"cell": {"a": 4.262, "c": 12.137}, "sites": [["Cu", "1a", 0, 0, 0], ["In", "1d", 0, 0, 0.5], ["In", "2f", 0.5, 0.5, 0.2639], ["P", "2g", 0, 0.5, 0.3817], ["Te", "2g", 0, 0.5, 0.8845]], "relaxed_in": "r²SCAN+rVV10", "starting_structure": "a calculated one, made by putting other elements into a structure from the Materials Project or the Crystallography Open Database and relaxing it with the learned potential PET-OMat"}, "ground_state": {"method": "r²SCAN+rVV10", "program": "dft", "energy_above_hull_meV_per_atom": 12, "magnetic_order": "none"}, "notes_on_the_results": {"notes": ["The least direct gap is only 0.31 eV in r²SCAN, whose gaps are usually too narrow, so the electronic permittivity and the figures that follow from it may be too large. In our tests r²SCAN's ε∞ was 7% above measurement in GaAs, but 29% in Cu₂O, whose band edge has d states.", "Of the 2.54 that the ions add to the mean permittivity, 1.08 comes from the vibration at 296 cm⁻¹ (kinetic energy 82% P and 18% In), 0.53 from that at 166 cm⁻¹ (52% Te and 47% In) and 0.47 from that at 302 cm⁻¹ (83% P and 17% In). The polar vibrations' mean frequency, weighted by what each adds and taken over inverse squares, is 219 cm⁻¹. That leaves out those under 63 cm⁻¹, which together add only 0.09.", "The lowest optical vibration's kinetic energy is 39% Te, 29% In and 27% Cu, and the highest one's 91% P.", "Spin–orbit coupling may invert the bands, and these values, which leave it out, could then be far off."], "on_the_method": {"known_error": "In our tests against measurements, in r²SCAN, electronic permittivities over 5, in transition metals' compounds, were typically 16% too high (12 crystals), and static ones under 20 in those compounds were 13% off (10, mostly measured at room temperature)."}}, "run_times": {"this_property": ["r²SCAN+rVV10 finite-difference Γ-point phonons with their ground state (8 atoms, 243 k-points): 81 s on 16 vCPUs (AMD EPYC).", "r²SCAN DFPT permittivity and Born charges with their ground state (8 atoms, 243 k-points, 1,944-point k-mesh for the density and further k-points of its own for the field's response): 49 s on 16 vCPUs (AMD EPYC).", "Together these used 35 vCPU-minutes."]}}